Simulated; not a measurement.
{"formula": "PtGa2Br8", "space_group": "C2/m", "property": "effective masses", "method": {"name": "r²SCAN+rVV10 without spin–orbit coupling or phonons, as the bare bands' conductivity masses, averaged over each edge's carriers at 300 K", "program": "The DFT code and BoltzTraP2 26.3.1"}, "notes": ["A carrier's mass is the harmonic mean over directions.", "The distance to the next band is the least at one k-point, among the states within 0.1 eV of the edge.", "Spin–orbit coupling on its heavy atoms can change the masses markedly.", "Values are capped at 50 mₑ. A heavier mass is only rough, and the interpolation's noise can make it far too light.", "Coordinates of k are in the reciprocal axes of the conventional cell.", "The remaining notes are on the crystal's structure and ground state.", "In a crystal of molecules, the gap in r²SCAN+rVV10 was typically 35 to 45% narrower than by G₀W₀ in our tests.", "With spin–orbit coupling a gap in r²SCAN+rVV10 is usually too narrow, so it needn't be nearer the real one than the gap without."], "structure": {"cell": {"a": 12.583, "b": 7.622, "c": 7.173, "beta": 94.67}, "sites": [["Pt", "2a", 0, 0, 0], ["Ga", "4i", 0.2156, 0, 0.3323], ["Br", "4i", 0.1624, 0, 0.6302], ["Br", "4i", 0.394, 0, 0.3049], ["Br", "8j", 0.1198, 0.2235, 0.1433]], "relaxed_in": "r²SCAN+rVV10", "starting_structure": "a calculated one, made by putting other elements into a structure from the Materials Project or the Crystallography Open Database and relaxing it with the learned potential PET-OMat"}, "values": {"electron_mass_mₑ": 5.4, "electron_masses_by_direction_mₑ": {"along b": 2.1, "at 9° from [101]": 14, "at 22° from [10−1]": "over 50"}, "electron_density_of_states_mass_mₑ": 9.6, "effective_density_of_conduction_states_at_300_K_per_cm3": 7.4e+20, "conduction_bottom_at": "zone-boundary point k = (0.5, 0.5, 0)", "distance_to_the_next_conduction_band_eV": 1.21, "hole_mass_mₑ": 6.6, "hole_masses_by_direction_mₑ": {"at 5° from a": 3.5, "along b": 11, "at 5° from the normal to the ab plane": 13}, "hole_density_of_states_mass_mₑ": 10, "effective_density_of_valence_states_at_300_K_per_cm3": 8.2e+20, "valence_top_at": "zone-boundary point k = (1, 0, 0)", "distance_to_the_next_valence_band_eV": 0.0}, "ground_state": {"method": "r²SCAN+rVV10", "program": "dft", "energy_above_hull_meV_per_atom": 15, "magnetic_order": "none"}, "notes_on_the_results": {"notes": ["Electrons, whose edge lies at the zone-boundary point k = (0.5, 0.5, 0): 2.13 mₑ along b, 14.0 at 9° from [101] and 94 at 22° from [10−1], with a harmonic mean of 5.43. Their density-of-states mass, with all bands and valleys, is 9.58 mₑ. At the edge's own wavevector, the next band lies 1.69 eV higher. Among the states within 0.1 eV of the edge, that vertical distance falls to about 1.21 eV."], "on_the_method": {"known_error": "We have no test on crystals of molecules or on bands as narrow as its electrons' and holes', whose masses depend strongly on the functional, and whose real carriers often hop as small polarons."}}, "run_times": {"this_property": ["r²SCAN+rVV10 single point with band energies, 5 runs (11 atoms, 30 k-points): from 6 s (bands at 53 k-points) to 29 s (bands at 320 k-points) on 16 vCPUs (Intel Xeon), summing to 85 s.", "r²SCAN+rVV10 single point with band energies (11 atoms, 30 k-points, bands at 1 k-point): 15 s on 4 vCPUs (Intel Xeon).", "BoltzTraP2, band interpolation and Boltzmann transport (11 atoms, 5 bands, 575 irreducible k-points): 7 s on 4 vCPUs (AMD EPYC).", "Together these used 24 vCPU-minutes."]}}